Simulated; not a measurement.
{"formula": "GaSbO4", "space_group": "Cmmm", "property": "Seebeck coefficient against doping and temperature", "of": {"carriers": "electrons"}, "method": {"name": "Boltzmann equation at a constant relaxation time, on r²SCAN's bands with spin–orbit coupling", "program": "The DFT code and BoltzTraP2 26.3.1", "known_error": "In our only tests with gaps over 1 eV in r²SCAN, on three oxides and TiCoSb, whose gaps reach 2.2 eV, it fell short of all 14 measured coefficients, typically by a third."}, "notes": ["BoltzTraP2 interpolated the bands from 165 k-points that symmetry leaves distinct, and misses further points near the edges by about 1 meV.", "Each mass is that of one parabolic band with as many electrons and the same conductivity or Seebeck coefficient.", "The values without an axis are for grains of all orientations side by side.", "While one sign of carrier conducts, the coefficient depends on how the relaxation time changes with energy, and not on its length. The second set of values has scattering in proportion to the density of states, which in doped crystals missed measurements by more, nearly always falling short, and sometimes had the wrong sign.", "The highest power factor is sought among the dopings of 10¹⁷ to 10²¹ per cm³ that give the coefficient the carriers' own sign, and leave the Fermi level within 0.5 eV of the gap.", "Doping only moves the Fermi level in the static crystal's bands, which is crude at 10²¹ per cm³. Phonon drag and polarons are left out, and whether the crystal can be so doped or so heated isn't calculated.", "The remaining notes are on the crystal's structure and ground state.", "The gap in r²SCAN is typically 20 to 30% too narrow, by our tests."], "caution": "Some of these results are doubtful; see the notes after them.", "values": {"net_doping_per_cm3": [1e+18, 1e+19, 1e+20, 1e+21], "seebeck_coefficient_microvolt_per_K": {"300 K": [-314, -136, -36, null], "600 K": [-404, -214, -71, null], "900 K": [-458, -264, -102, null]}, "seebeck_coefficient_with_scattering_by_density_of_states_microvolt_per_K": {"300 K": [-265, -99, -19, null], "600 K": [-353, -167, -40, null], "900 K": [-405, -214, -62, null]}, "seebeck_coefficient_by_axis_microvolt_per_K": {"a": {"300 K": [-314, -136, -37, null], "600 K": [-404, -214, -72, null], "900 K": [-459, -265, -103, null]}, "b": {"300 K": [-313, -135, -35, null], "600 K": [-402, -212, -69, null], "900 K": [-456, -262, -100, null]}, "c": {"300 K": [-314, -136, -36, null], "600 K": [-404, -214, -71, null], "900 K": [-459, -265, -103, null]}}, "conductivity_over_relaxation_time_1e18_per_ohm_m_s": {"300 K": [0.11, 1.1, 9.8, null], "600 K": [0.11, 1.1, 9.6, null], "900 K": [0.1, 1.0, 9.4, null]}, "conductivity_over_relaxation_time_by_axis_1e18_per_ohm_m_s": {"a": {"300 K": [0.12, 1.2, 11, null], "600 K": [0.12, 1.1, 10, null], "900 K": [0.11, 1.1, 10, null]}, "b": {"300 K": [0.093, 0.91, 7.8, null], "600 K": [0.089, 0.87, 7.7, null], "900 K": [0.085, 0.83, 7.5, null]}, "c": {"300 K": [0.13, 1.2, 11, null], "600 K": [0.12, 1.2, 11, null], "900 K": [0.12, 1.2, 11, null]}}, "fermi_level_above_the_conduction_band_bottom_eV": {"300 K": [-0.03, 0.06, 0.29, null], "600 K": [-0.11, 0.03, 0.29, null], "900 K": [-0.22, -0.03, 0.27, null]}, "conductivity_mass_in_electron_masses": {"300 K": [0.25, 0.25, 0.29, null], "600 K": [0.26, 0.26, 0.29, null], "900 K": [0.27, 0.27, 0.3, null]}, "seebeck_mass_in_electron_masses": {"300 K": [0.24, 0.25, 0.26, null], "600 K": [0.25, 0.25, 0.26, null], "900 K": [0.25, 0.25, 0.27, null]}, "highest_power_factor_over_relaxation_time_1e10_W_per_m_K2_s": {"300 K": 2.0, "600 K": 5.7, "900 K": 10}, "doping_at_that_power_factor_per_cm3": {"300 K": 1e+19, "600 K": 3e+19, "900 K": 6e+19}, "seebeck_coefficient_at_that_power_factor_microvolt_per_K": {"300 K": -134, "600 K": -134, "900 K": -134}, "gap_of_these_bands_eV": 1.94}, "structure": {"cell": {"a": 6.38, "b": 6.614, "c": 3.063}, "sites": [["Ga", "2a", 0, 0, 0], ["Sb", "2c", 0.5, 0, 0.5], ["O", "4h", 0.1935, 0, 0.5], ["O", "4i", 0, 0.3052, 0]], "relaxed_in": "r²SCAN", "starting_structure": "a calculated one from the Materials Project"}, "ground_state": {"method": "r²SCAN", "program": "dft", "energy_above_hull_meV_per_atom": 0, "magnetic_order": "none"}, "notes_on_the_results": {"notes": ["The bands have a gap of 1.94 eV, against a gap of 1.93 eV without spin–orbit coupling.", "Within 0.3 eV of their bottom, the conduction bands have minima at Γ (one valley).", "A null Seebeck coefficient at one doping is where the Fermi level would lie over 0.5 eV beyond the gap, which wasn't calculated."]}, "run_times": {"this_property": ["r²SCAN+SOC single point with band energies (6 atoms, 128 k-points, bands at 105 k-points): 9 s on 16 vCPUs (AMD EPYC).", "r²SCAN+SOC single point with band energies, 2 runs (6 atoms, 128 k-points): 12 s (bands at 55 k-points) and 14 s (bands at 29 k-points) on 4 vCPUs (Intel Xeon).", "BoltzTraP2, band interpolation and Boltzmann transport (6 atoms, 5 bands, 165 irreducible k-points): 6 s on 4 vCPUs (AMD EPYC).", "BoltzTraP2, band interpolation and search for valleys (6 atoms, 5 bands, 165 irreducible k-points): 3 s on 4 vCPUs (AMD EPYC).", "Together these used 4.7 vCPU-minutes."]}}